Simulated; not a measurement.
{"formula": "Li2SrPuCl8", "space_group": "P-1", "property": "Bader charges", "method": {"name": "r²SCAN+U (U = 1 eV on Pu), with Bader's analysis of the density", "program": "our DFT code", "known_error": "In our tests on over 100 crystals, our DFT code's and VASP's mean charges of an element differed by 0.01 e in the median, and by about 0.3 e at most, in perchlorates, where our DFT code's match a calculation with all the electrons."}, "notes": ["Sites are numbered by element in the order of the structure's list, and are given only where an element's atoms differ by 0.05 e or more.", "A Bader charge is not an oxidation state: in a salt it's usually smaller, and in an alloy it also counts how the atoms share the space.", "Our own script averages the atoms' charges, and gives any maximum of the density on a bond between two like atoms of a non-metal or metalloid to those atoms.", "The values leave out spin–orbit coupling.", "The remaining notes are on the crystal's structure and ground state.", "An order of f orbitals can distort a crystal far more here than it really does.", "r²SCAN+U can choose the wrong magnetic order, or give one to a crystal that really has none."], "caution": "The crystal's structure or ground state is in some doubt; see the notes after the results.", "structure": {"cell": {"a": 6.165, "b": 6.275, "c": 8.562, "alpha": 86.91, "beta": 86.21, "gamma": 88.23}, "sites": [["Li", "2i", 0.4591, 0.4696, 0.1991], ["Sr", "1a", 0, 0, 0], ["Pu", "1b", 0, 0, 0.5], ["Cl", "2i", 0.2275, 0.8198, 0.7243], ["Cl", "2i", 0.2339, 0.8253, 0.268], ["Cl", "2i", 0.2594, 0.3137, 0.4625], ["Cl", "2i", 0.2913, 0.3397, 0.9847]], "relaxed_in": "r²SCAN+U (U = 1 eV on Pu)", "starting_structure": "a calculated one from the Alexandria database"}, "values": {"mean_charges_e": {"Li": 0.92, "Sr": 1.65, "Pu": 2.31, "Cl": -0.72}, "charges_of_unlike_sites_e": {"Cl1": -0.7, "Cl2": -0.7, "Cl3": -0.64, "Cl4": -0.86}, "mean_basin_volumes_Å3": {"Li": 4.1, "Sr": 19.3, "Pu": 18.1, "Cl": 35.3}}, "ground_state": {"method": "r²SCAN+U", "program": "our DFT code", "energy_above_hull_meV_per_atom": 49, "magnetic_order": "ferromagnetic", "kind_of_order_is_decided_in_this_method": false}, "notes_on_the_results": {"notes": ["The remaining notes are on the crystal's structure and ground state.", "The crystal's relaxation began in space group P2/m with 12 atoms in the primitive cell, and didn't keep that symmetry.", "The ground state's moments on plutonium are the spins alone, without the orbital moments that spin–orbit coupling brings. The real moments on plutonium, and their order, may be quite different, or they may vanish.", "The magnetic order is undecided, since the lowest states are too close to rank with confidence."]}, "run_times": {"this_property": ["Our DFT code, r²SCAN+U single point with Bader charges (12 atoms, 120 k-points, spin-polarised): 52 s on 16 vCPUs (Intel Xeon)."]}}